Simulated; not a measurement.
{"formula": "Mg3CoNi2", "space_group": "Fd-3m", "property": "magnetocrystalline anisotropy and orbital moments", "method": {"name": "r²SCAN with spin–orbit coupling, by second variation with a local stand-in for r²SCAN's exchange–correlation kernel in the spins' response", "program": "dft", "known_error": "We haven't tested its orbital moments against measurements."}, "notes": ["Orbital moments are means over a site's atoms, within atomic spheres, in second variation, and positive where parallel to the atom's spin.", "The finest k-mesh has 125 points, with 195 empty bands and a smearing of 0.1 eV.", "The remaining notes are on the crystal's structure and ground state.", "r²SCAN puts the magnetic metals Cr, Fe and Co too low in energy beside many of their compounds, so one that has been made can seem unstable, most of all where that element is among its competing phases.", "r²SCAN can give a metal moments that are too large, or that the real one lacks, and can choose the wrong order."], "caution": "The crystal's structure or ground state is in some doubt; see the notes after the results.", "structure": {"origin_choice": 2, "cell": {"a": 11.281}, "sites": [["Mg", "48f", 0.4245, 0.125, 0.125], ["Co", "16c", 0, 0, 0], ["Ni", "32e", 0.2026, 0.2026, 0.2026]], "relaxed_in": "r²SCAN", "starting_structure": "a guess, made by putting other elements into another crystal's structure, and relaxing or resizing it with learned potentials"}, "values": {"anisotropy_constant_MJ_per_m3": null, "spin_magnetisation_T": 0.32, "orbital_moments_μB": {"spins along a": {"Co": 0.09, "Ni": 0.032}}}, "ground_state": {"method": "r²SCAN", "program": "dft", "energy_above_hull_meV_per_atom": 31, "magnetic_order": "ferromagnetic", "kind_of_order_is_decided_in_this_method": false}, "notes_on_the_results": {"notes": ["Spin–orbit coupling is added to the collinear state by second variation. In r²SCAN the spin moments within atomic spheres are Mg −0.03, Co 1.84, Ni 0.51 μB.", "The crystal and its order are cubic, so to second order in the coupling no direction is favoured. The fourth-order constant that is left isn't calculated. In a metal it is usually some hundredths of a MJ/m³, but can be much more where an atom has a large orbital moment.", "The remaining notes are on the crystal's structure and ground state.", "The magnetic order is undecided, since the lowest states are too close to rank with confidence."]}, "run_times": {"this_property": ["r²SCAN single point with force-theorem magnetic anisotropy (24 atoms, 5×5×5 k-mesh, spin-polarised): 28 s on 16 vCPUs (AMD EPYC)."]}}